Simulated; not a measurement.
{"formula": "ScO", "space_group": "Pmmn", "property": "surface energy and work function", "of": {"face": "(0 1 0)", "terminations": ["ScO, with O at 1.45 Å beneath it as cut", "O, with Sc at 0.36 Å beneath it as cut"]}, "method": {"name": "r²SCAN on a slab", "program": "dft", "known_error": "In our r²SCAN tests, work functions were 0.2 eV too low on average and up to 0.7 (37 faces of 16 crystals), and five elements' mean surface energies within 21% of measurement; compounds' are untested."}, "notes": ["The surface stress is rough: in our test on one face of a metal, it went from 0.8 to 1.9 N/m with the mesh and the thickness.", "The cut breaks 17.7 Sc–Sc (3.33 to 3.35 Å) and 11.8 Sc–O (2.09 to 2.12 Å) bonds per nm², for the two new faces together.", "The slab's two sides differ, so its energy and stress are their means, and any pair of numbers is in the order of the terminations.", "The slab is bare and stoichiometric. A learned potential (PET-OMat) chose its cut and starting positions, from which r²SCAN relaxed it, with its middle held. A reconstruction may have been missed, and no other thickness was tried."], "values": {"mean_surface_energy_J_per_m2": 1.14, "work_function_eV": [2.71, 2.4], "mean_tensile_surface_stress_averaged_over_directions_N_per_m": -0.5, "outer_atoms_move_out_from_slab_middle_A": [{"Sc": -0.23, "O": -0.03}, {"O": -0.11}]}, "structure": {"origin_choice": 2, "cell": {"a": 3.446, "b": 10.207, "c": 4.911}, "sites": [["Sc", "2a", 0.25, 0.25, 0.1835], ["Sc", "4e", 0.25, 0.5732, 0.273], ["O", "2b", 0.25, 0.75, 0.0457], ["O", "4e", 0.25, 0.1079, 0.49]], "relaxed_in": "r²SCAN", "starting_structure": "a calculated one from the Alexandria database", "slab": {"atoms": 24, "thickness_A": 20.4, "surface_cell": {"a": 3.45, "b": 4.91, "gamma": 90.0}}}, "ground_state": {"method": "r²SCAN", "program": "dft", "energy_above_hull_meV_per_atom": 76, "magnetic_order": "none"}, "notes_on_the_results": {"notes": ["Another cut of this face gives 1.22 J/m²."]}, "run_times": {"this_property": ["The learned potential PET-OMat, first guess at the structure, which DFT may not use (12 atoms): 10 s on 4 vCPUs (Intel Xeon).", "The learned potential PET-OMat, screening and relaxations of candidate slabs, 3 runs (at most 112 atoms): from 42 s (1 face) to 5.6 min (13 faces) on 16 vCPUs, summing to 8.8 min.", "r²SCAN relaxation in a fixed cell (48 atoms, 28 k-points, cell with vacuum, 9 steps): 76 s on 16 vCPUs (AMD EPYC).", "r²SCAN single point, 2 runs: 17 s (12 atoms, 1,380 k-points) and 46 s (48 atoms, 60 k-points, cell with vacuum) on 16 vCPUs (AMD EPYC).", "r²SCAN single point (12 atoms, 1,232 k-points): 64 s on 4 vCPUs (Intel Xeon Platinum 8259CL).", "r²SCAN relaxation in a fixed cell (24 atoms, 88 k-points, cell with vacuum, 6 steps): 2.1 min on 4 vCPUs (Intel Xeon 6975P-C).", "r²SCAN relaxation in a fixed cell, 2 runs (cell with vacuum): 1.7 min (48 atoms, 44 k-points, 8 steps) and 1.9 min (72 atoms, 24 k-points, 7 steps) on 16 vCPUs (AMD EPYC).", "r²SCAN single point (24 atoms, 176 k-points, cell with vacuum): 83 s on 4 vCPUs (AMD EPYC 9R45).", "r²SCAN single point, 4 runs: from 32 s (24 atoms, 672 k-points) to 1.8 min (72 atoms, 48 k-points, cell with vacuum) on 16 vCPUs (AMD EPYC), summing to 4.2 min.", "Together these used 5.4 vCPU-hours.", "These runs were for 4 cuts of its faces together."]}}